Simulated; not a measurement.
{"formula": "Sc3Ru4Al", "space_group": "Pmmm", "property": "Mössbauer parameters", "of": {"nucleus": "99Ru"}, "method": {"name": "r²SCAN", "program": "dft", "known_error": "In our tests its isomer shifts missed 11 measured ones by 0.06 mm/s on average, of a range of 1.9."}, "notes": ["The parameters are for atoms at rest. Velocities are for the γ ray of 89.4 keV. The coupling is eQVzz, for the excited level's tabulated quadrupole moment Q of +231 mb (Stone, IAEA, INDC(NDS)-0833, 2021). A site's number counts its element's sites in the structure's order.", "The isomer shift is against Ru metal, from the density at the nucleus by a straight line that is fitted to the measured shifts of 11 sites. Four of those are complex ions, which we calculated in salts of our own choice. We haven't compared this nucleus's calculated couplings with measured ones.", "Where the asymmetry is near 1, the signs and Vzz's axis say little."], "values": {"sites": {"Ru1": {"isomer_shift_mm_per_s": -0.1, "quadrupole_coupling_mm_per_s": 0.3, "Vzz_1e21_V_per_m2": 3.87, "asymmetry": 0.74, "Vzz_axis": "along b"}, "Ru2": {"isomer_shift_mm_per_s": -0.31, "quadrupole_coupling_mm_per_s": 0.44, "Vzz_1e21_V_per_m2": 5.74, "asymmetry": 0.86, "Vzz_axis": "along c"}, "Ru3": {"isomer_shift_mm_per_s": -0.22, "quadrupole_coupling_mm_per_s": 0.23, "Vzz_1e21_V_per_m2": 2.94, "asymmetry": 0.42, "Vzz_axis": "along b"}}, "mean_isomer_shift_mm_per_s": -0.22}, "structure": {"cell": {"a": 3.178, "b": 4.399, "c": 8.884}, "sites": [["Sc", "1a", 0, 0, 0], ["Sc", "2r", 0, 0.5, 0.2589], ["Ru", "1f", 0.5, 0.5, 0], ["Ru", "1h", 0.5, 0.5, 0.5], ["Ru", "2s", 0.5, 0, 0.2633], ["Al", "1c", 0, 0, 0.5]], "relaxed_in": "r²SCAN", "starting_structure": "a calculated one from the Alexandria database"}, "ground_state": {"method": "r²SCAN", "program": "dft", "energy_above_hull_meV_per_atom": 11, "magnetic_order": "none"}, "notes_on_the_results": {"notes": ["At Ru1, a coarser mesh of k-points changes the quadrupole coupling by 0.02 mm/s.", "By Löwdin's projections, Ru1's d orbitals hold 7.61 electrons, and dxy + dx²−y² − (dxz + dyz)/2 − dz² is 0.00, with z along the axis of Vzz; Ru2's d orbitals hold 7.58 electrons, and dxy + dx²−y² − (dxz + dyz)/2 − dz² is −0.12, with z along the axis of Vzz; Ru3's d orbitals hold 7.61 electrons, and dxy + dx²−y² − (dxz + dyz)/2 − dz² is −0.07, with z along the axis of Vzz. These counts move charge from anions to cations, so they compare only between sites with like neighbours, and to about 0.03 electron. A positive imbalance makes Vzz more positive, but uneven p orbitals, which aren't counted, often outweigh it."]}, "run_times": {"this_property": ["r²SCAN single point with electric field gradients, 2 runs (8 atoms): 12 s (1,400 k-points) and 23 s (3,192 k-points) on 16 vCPUs (AMD EPYC).", "r²SCAN single point (8 atoms, 704 k-points): 30 s on 4 vCPUs (AMD EPYC).", "Together these used 11 vCPU-minutes."]}}